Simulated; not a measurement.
{"step": "Rh(CH3CH(CH2)CH3)F2* → Rh(CH3CH(CH2)CH3)F* + F*", "abbreviations": {"CH3CH(CH2)CH3": "isobutyl, C4H9"}, "face": "RhAl(110)", "about": "Part of a network of reactions for the thermal atomic layer deposition of RhAl on itself. The slab was cut from the crystal at rev-vdW-DF2's lattice (a = 2.990 Å), and is 6.4 Å thick, with its lowest 50% of atoms held and Al and Rh outermost. In rev-vdW-DF2 it had the lowest surface energy of 8 endings of 5 low-index faces that aren't polar, each in its smallest cell, at chemical potentials midway between those of the film's equilibria with its two neighbouring solids. In rev-vdW-DF2's tests of this slab with Cl, CO and an adatom, a finer k-mesh than the energies' moved an energy of adsorption by up to 0.04 eV (2.3%), a wider cell (where the site was the same) by 0.009 eV (0.5%), and more held layers by 0.06 eV (3.7%), where the percentages are of those energies' mean size.", "method": "Plane-wave PAW DFT in our DFT code. rev-vdW-DF2 made the structures and vibrations, from starts that learned potentials proposed, and r²SCAN+rVV10, optB88-vdW and RPBE are single points on those structures. optB88-vdW is close kin to rev-vdW-DF2, so their agreement shows little, and RPBE has no dispersion, so it binds large fragments too weakly. A star marks what is adsorbed. Each fragment is alone in its cell on a clean face, where a film that grows is crowded and rough. Energies are electronic, with no zero-point energy unless they say so. The slab is Al32Rh32, with its lowest 32 atoms held, in a cell of 1.01 nm² by 25 Å, with a dipole correction. Its k-mesh is 2×2 shifted for structures and 3×3 for energies, which are extrapolated from a Gaussian smearing of 0.2 eV. Each energy had a search for lower electronic states. rev-vdW-DF2's also tested for a magnet, and the other methods have spin only where it found one. Wavenumbers are with the slab held still, so by the reduced mass the stretch of a bond to one of its atoms is too low, by up to about half where that atom is much the lighter. Reactants and products are each at their lowest found, and apart, from runs that aren't among those timed here. Atoms count as bonded within 1.22 times the sum of their covalent radii plus 0.1 Å, and hollows of different stacking aren't told apart.", "search": "The learned potential PET-MAD began 18 scans and 40 guesses with the bonds half made, and refined the lowest, which it also tried at 24 other places. Another learned potential climbed from 32 copies of the lowest tops. DFT tried 5 of the lowest paths, and a lower one may exist. Moves between sites and conformers are taken to be faster than the step. One calculator jumped between all these structures, which is the likely cause of any warning on its trajectory's energy.", "known_errors": ["Against 15 barriers of small molecules on Ru, Rh, Ir and NiAl, derived from measurements (three are those of functionals that match molecular beams, one of them RPBE), the mean absolute error was 0.41 eV (46% of the mean size) in rev-vdW-DF2, 0.50 (55%) in r²SCAN+rVV10, 0.35 (39%) in optB88-vdW and 0.16 (18%) in RPBE. On average rev-vdW-DF2 put the 7 from the gas 0.56 eV (77%) too low, the 5 splittings on the surface 0.29 eV (31%) too low and the 3 recombinations 0.28 eV (22%) too high. In rev-vdW-DF2, 29 differences between them of over 0.2 eV (0.87 on average) were 58% off, and 86% had the right sign. So rev-vdW-DF2 missed our pass mark (0.2 eV and 25%, with differences under 50% off and 85% right in sign). RPBE met it. Trends between faces are barely tested. No measured case had a halogen, a precursor or a large ligand, or was on Mo or a silicide.", "In all 26 whole reactions that were checked against tabulated enthalpies (of metal halides, carbonyls and RuO₄), all four methods put the way from the gaseous precursor to the film too far uphill, by a mean 1.6 to 1.9 eV a molecule (47% to 57% of the mean size). Their spread doesn't show this error, and how it's shared among the steps is unknown.", "A random 162 steps were searched again on PET-MAD alone, about three times as hard and from another seed. In rev-vdW-DF2 its top was over 0.1 eV lower (about 14% of a typical barrier) in 24, and that much higher in 11. Only 10 of the lower ones were converged saddles that lead to the products, and those were at most 0.5 eV lower.", "As a test of the program alone, VASP made r²SCAN+rVV10 single points on the same structures for 1099 steps of smaller fragments without spin. Its barriers differed from our DFT code's by a mean 0.004 eV (0.6% of their mean size), and by at most 0.03."], "outcome": "The top is a saddle that was converged on DFT's forces, with a negative curvature along its mode. DFT relaxations from its two sides gave the structures before and after it. Those could stop at 0.05 eV/Å, so either may be a shelf and no true minimum.", "top_above_the_reactants_eV": {"rev-vdW-DF2": 0.54, "r²SCAN+rVV10": 0.7, "optB88-vdW": 0.49, "RPBE": 0.51, "range": "0.21 eV, 37% of their mean size (0.21 eV without RPBE)"}, "reaction_energy_eV": {"rev-vdW-DF2": -0.17, "r²SCAN+rVV10": -0.15, "optB88-vdW": -0.14, "RPBE": 0.01, "range": "0.18 eV, 153% of their mean size (0.03 eV without RPBE)", "signs": "too near zero to tell"}, "rates": {"about": "By transition-state theory, at kT/h over the highest in free energy of the top and the two sides, with no tunnelling, diffusion or count of equivalent paths. Where two fragments meet, a constant is per site, and is to be multiplied by both coverages. The adsorbate's atoms vibrate harmonically on a rigid slab, with imaginary modes and those under 50 cm⁻¹ raised to that, which understates the entropy of what is loosely bound.", "°C": [200, 300, 400], "forward": {"rev-vdW-DF2_zero_point_change_to_the_top_eV": -0.04, "rev-vdW-DF2_prefactor_over_the_top_at_300_°C_per_s": "8.4e+12", "log10_rate_constant_per_s": {"rev-vdW-DF2": [7.5, 8.5, 9.2], "r²SCAN+rVV10": [5.8, 7.1, 8.0], "optB88-vdW": [8.1, 9.0, 9.6], "RPBE": [7.9, 8.8, 9.4], "range": [2.3, 1.9, 1.6], "range_without_RPBE": [2.3, 1.9, 1.6]}}, "backward": {"rev-vdW-DF2_zero_point_change_to_the_top_eV": 0.05, "rev-vdW-DF2_prefactor_over_the_top_at_300_°C_per_s": "1.3e+12", "log10_rate_constant_per_s": {"rev-vdW-DF2": [4.1, 5.5, 6.5], "r²SCAN+rVV10": [2.5, 4.2, 5.4], "optB88-vdW": [4.9, 6.2, 7.1], "RPBE": [6.4, 7.4, 8.1], "range": [3.9, 3.2, 2.7], "range_without_RPBE": [2.4, 2.0, 1.7]}}}, "in_rev-vdW-DF2": {"apart": {"Rh(CH3CH(CH2)CH3)F2*": "Rh to 2 Al and 2 Rh; F to 1 Al (×2)", "Rh(CH3CH(CH2)CH3)F*": "Rh to 2 Al and 2 Rh; F to 1 Al", "F*": "F to 1 Al"}, "along_the_path": {"before": {"eV_against_the_top_on_the_structures_mesh": -0.1, "parting_Rh1–F16_Å": 2.17, "bonded": "Rh to 2 Al and 1 Rh; F to 1 Al (×2)"}, "top": {"eV_against_the_top_on_the_structures_mesh": 0.0, "parting_Rh1–F16_Å": 2.5, "bonded": "Rh to 2 Al and 2 Rh; F to 1 Al (×2)"}, "after": {"eV_against_the_top_on_the_structures_mesh": -0.53, "parting_Rh1–F16_Å": 3.6, "bonded": "Rh to 2 Al and 2 Rh; F to 1 Al (×2)"}}, "at_the_top": {"bonds_to_the_slab_Å": {"Rh1–Rh(s)": [2.5, 2.89], "Rh1–Al(s)": [2.53, 3.11], "F15–Al(s)": [1.77], "F16–Al(s)": [1.76]}, "own_bonds_Å": {"Rh1–C2": 2.03, "C2–C5": 1.52, "C5–C7": 1.53, "C5–C11": 1.53, "Rh1–F15": 2.3}, "bader_charge_e": -1.6, "bader_charges_e": {"Rh1": 0.07, "C2": -0.11, "C5": 0.07, "C7": 0.02, "C11": 0.03, "F15": -0.84, "F16": -0.86}, "work_function_eV": {"clean": 5.05, "with_it": 4.76}, "d_band_centre_of_the_bonded_atoms_when_clean_eV": -1.61, "largest_move_of_a_slab_atom_Å": 0.39, "wavenumbers_cm-1": "104i 31 46 63 81 86 126 133 151 160 171 176 253 277 356 368 420 448 461 518 660 779 890 938 947 951 980 1108 1158 1177 1258 1277 1349 1358 1379 1427 1432 1447 1449 2818 2879 2911 2947 2968 2982 3011 3019 3021", "structure_Å": "Rh1 0.00 0.00 1.89; C2 0.20 0.43 3.86; H3 -0.15 -0.55 4.26; H4 -0.56 1.21 3.97; C5 1.54 0.84 4.43; H6 1.30 1.07 5.50; C7 2.10 2.14 3.82; H8 3.00 2.46 4.37; H9 1.36 2.95 3.85; H10 2.38 1.98 2.77; C11 2.61 -0.26 4.44; H12 2.22 -1.20 4.83; H13 3.46 0.05 5.06; H14 2.98 -0.45 3.42; F15 1.46 -1.77 2.09; F16 -0.22 2.49 1.87; Al(s) 1.91 -1.94 0.39; Al(s) -1.64 0.50 0.03; Rh(s) 1.16 0.49 -0.27; Rh(s) -0.69 -1.91 -0.17; Al(s) 0.15 2.92 0.20"}}, "notes": ["Past the top further bonds part, to give Rh(CH3CH(CH2)CH3)* + 2 F*, so the path doesn't end at the equation's products, and any backward rate follows only from detailed balance."], "run_times": ["a search for a fragment's poses with the learned potential PET-MAD (80 atoms): 693 s on 16 vCPUs (AMD EPYC).", "a search for a step's saddles with the learned potential PET-MAD (80 atoms): 905 s on 16 vCPUs (AMD EPYC).", "rev-vdW-DF2 search for a saddle and its ends in our DFT code, with the learned potential PET-MAD choosing the steps, 2 runs (80 atoms): 975 to 1,052 s each on 16 vCPUs (AMD EPYC).", "rev-vdW-DF2 relaxation of a slab in our DFT code (64 atoms): 21 s on 16 vCPUs (AMD EPYC).", "rev-vdW-DF2 single point on a slab in our DFT code, with a search for lower electronic states, 3 runs (64 to 80 atoms): 12 to 709 s each on 16 vCPUs (AMD EPYC, Intel Xeon).", "r²SCAN+rVV10 single point on a slab in our DFT code, with a search for lower electronic states, 2 runs (64 to 80 atoms): 72 to 127 s each on 16 vCPUs (AMD EPYC).", "optB88-vdW single point on a slab in our DFT code, with a search for lower electronic states, 2 runs (64 to 80 atoms): 21 to 37 s each on 16 vCPUs (AMD EPYC).", "RPBE single point on a slab in our DFT code, with a search for lower electronic states, 2 runs (64 to 80 atoms): 18 to 28 s each on 16 vCPUs (AMD EPYC).", "searches for saddles and their ends with a learned potential, and not DFT (80 atoms): 19 s on one shared H100.", "rev-vdW-DF2 force constants of an adsorbate by finite differences in our DFT code, 3 runs (80 atoms): 357 to 533 s each on 16 vCPUs (AMD EPYC)."]}